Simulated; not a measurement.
{"formula": "PrNdZn2Sb2O2", "space_group": "P4mm", "property": "relaxed structure and formation energy", "method": {"name": "r²SCAN", "program": "our DFT code", "known_error": "On compounds of trivalent lanthanides with 4f in the core in our tests, it missed measured volumes by 1.5% and five formation enthalpies by 0.1 eV per atom on average. Its competing phases and elements may have used any of our builds. Put on one zero, their energies agreed within 0.13 meV per atom in nine of ten, but about one magnetic run in fifty ended in another state."}, "notes": ["A learned potential took the relaxation's first steps, and DFT finished it. No distortion of lower symmetry was looked for, except any that an order of spins or orbitals brings, so the crystal may be unstable against one.", "The values with spin–orbit coupling rest on a further run, with no atom moved. All the others leave it out.", "The hull is built from a list of measured and predicted phases of these elements, in the same method. Most of those were relaxed by a learned potential and then loosely by DFT, which in a few left the potential's cell as it was.", "A label such as Sb1 counts that element's sites, in the structure's order.", "Our list of phases has no other structure of this formula, so none was compared.", "Pr and Nd are calculated as trivalent, with their 4f electrons held in the core, so those moments and levels are left out. Their PAW files are pslibrary's, regenerated with an added f projector that was set by agreement with VASP.", "Holding 4f in the core leaves false steps in formation energy from one lanthanide to the next. In our tests against measurement, and relative to La₂O₃, the sesquioxides in plain r²SCAN are bound too weakly by 0.4 eV for each Pr, 0.25 for Nd and 0.1 for Sm, and too strongly by up to 0.1 for Tb to Er and 0.2 for Tm. Gd's and Lu's, with 4f in the valence, are 0.15 and 0.2 too weak on that scale. The steps are smaller in alloys. The energy above the hull mostly cancels these steps. A frozen 4f shell overstates the lanthanides' contraction. In our r²SCAN tests against measured cells, insulators' volumes were typically 2% too large with Pr or Nd and 1 to 2% too small with Dy to Tm, against 0.5% too large with Y, La or Lu. Pr's filled 4f level can really lie above the anions' bands, and narrow the gap greatly. Pr₂O₃'s measured optical gap is 3.9 eV (quoted by Boust et al., arXiv:2110.00400), while in our test HSE06 gave 5.3 with Pr's 4f shell frozen.", "With spin–orbit coupling a gap in r²SCAN is usually too narrow, unless the bands are inverted, so it needn't be nearer the real one than the gap without.", "Its values with spin–orbit coupling are our DFT code's without it, plus the changes that VASP finds in r²SCAN, since our DFT code can't add it with our PAW files that hold 4f electrons in the core."], "caution": "Some of these results are doubtful; see the notes after them.", "values": {"formation_energy_eV_per_atom": -1.838, "energy_above_hull_meV_per_atom": 0, "band_gap_eV": 0.42, "gap_is_direct": true, "least_direct_gap_eV": 0.42, "density_g_per_cm3": 6.84, "volume_Å3_per_atom": 20.99, "magnetic_order_without_4f_moments": "none", "formation_energy_with_spin_orbit_eV_per_atom": -1.832, "band_gap_with_spin_orbit_eV": 0.18, "least_direct_gap_with_spin_orbit_eV": 0.19, "dimensions_of_bonding": 3, "is_polar": true, "nearest_neighbours_Å": {"Nd–O": 2.37, "Pr–O": 2.39, "Zn–Sb": 2.71}, "neighbours": {"Pr": "4 O at 2.39 Å, 4 Sb at 3.53 Å and 4 Nd at 3.73 Å [1 more Sb at 4.21 Å]", "Nd": "4 O at 2.37 Å, 4 Sb at 3.54 Å and 4 Pr at 3.73 Å [1 more Sb at 4.20 Å]", "Zn": "4 Sb at 2.71 Å and 4 Zn at 2.96 Å", "Sb1": "4 Zn at 2.71 Å and 4 Nd at 3.54 Å", "Sb2": "4 Zn at 2.71 Å and 4 Pr at 3.53 Å", "O": "2 Nd at 2.37 Å and 2 Pr at 2.39 Å [ONd₂Pr₂ tetrahedron, angles 103 to 124°]"}, "lowest_mixture_of_other_formulas": [{"formula": "NdZnSbO", "space_group": "P4/nmm", "share_of_atoms": 0.5, "formation_energy_eV_per_atom": -1.846, "structure_is_from": "the Materials Project"}, {"formula": "PrZnSbO", "space_group": "P4/nmm", "share_of_atoms": 0.5, "formation_energy_eV_per_atom": -1.83, "structure_is_from": "the Materials Project"}], "energy_above_that_mixture_meV_per_atom": 0}, "structure": {"cell": {"a": 4.185, "c": 9.591}, "sites": [["Pr", "1a", 0, 0, 0], ["Nd", "1b", 0.5, 0.5, 0.236], ["Zn", "2c", 0.5, 0, 0.6184], ["Sb", "1a", 0, 0, 0.4387], ["Sb", "1b", 0.5, 0.5, 0.7986], ["O", "2c", 0.5, 0, 0.1205]], "relaxed_in": "r²SCAN", "before_relaxation": {"source": "a calculated one from the Open Quantum Materials Database", "space_group": "P4mm", "cell": {"a": 4.189, "c": 9.569}, "sites": [["Pr", "1a", 0, 0, 0], ["Nd", "1b", 0.5, 0.5, 0.2366], ["Zn", "2c", 0.5, 0, 0.6193], ["Sb", "1a", 0, 0, 0.4355], ["Sb", "1b", 0.5, 0.5, 0.8027], ["O", "2c", 0.5, 0, 0.1207]]}}, "notes_on_the_results": {"notes": ["With a gap as narrow as this crystal's, r²SCAN can put the wrong valley lowest, as it does in Ge.", "Through its 4 O, Pr shares edges with 4 Nd, and corners with 4 Pr (Pr–O–Pr 122°). Through its 4 O, Nd shares edges with 4 Pr, and corners with 4 Nd (Nd–O–Nd 124°). That count leaves out Zn and Sb.", "The formation energy is relative to double hcp Pr, double hcp Nd, hcp Zn, rhombohedral Sb and O₂ molecules.", "No moments survive from a start with parallel spins.", "The band gap is direct, at Γ.", "In VASP's r²SCAN, the gap with spin–orbit coupling is 0.18 eV, against 0.40 eV without it. Its band edges weren't searched for again with spin–orbit coupling, so its gap with that may be too wide. Its two gaps alone don't show whether spin–orbit coupling has inverted the bands.", "Without spin–orbit coupling, a narrow gap in r²SCAN of a compound of Sb, Te, Hg or Tl can be too wide as well as too narrow."]}, "run_times": {"relaxation_and_ground_state": ["The learned potential PET-OMat, first guess at the structure, which DFT may not use (8 atoms): 6 s on 4 vCPUs (AMD EPYC).", "Our DFT code, r²SCAN single point, 2 runs (8 atoms): 17 s (256 k-points) and 18 s (64 k-points, spin-polarised) on 4 vCPUs (Intel Xeon).", "Our DFT code, r²SCAN relaxation (8 atoms, 100 k-points, 8 steps): 29 s on 4 vCPUs (Intel Xeon).", "Our DFT code, r²SCAN single point with band energies, 2 runs (8 atoms, 128 k-points): 11 s (bands at 10 k-points) and 26 s (bands at 92 k-points) on 4 vCPUs (Intel Xeon)."]}}